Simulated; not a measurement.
{"formula": "Sr2SmSbO6", "space_group": "P2_1/c", "property": "point defect", "of": {"defect": "V on Sb's site"}, "method": {"name": "HSE06 supercell at one k-point, with the atoms held where r²SCAN left them after a search in PBEsol, and corrected for its size", "program": "VASP 6.6.1, with our DFT code for the band gap and the permittivities, and pydefect 0.10.1 for the correction", "known_error": "Twelve levels of V to Ni in five semiconductors, none an oxide or halide, lay 0.2 eV too near the valence band on average and up to 0.75."}, "notes": ["Charges from +4 to −4 were calculated, in a supercell of 80 atoms whose images lie 11.7 Å apart. There, at one mean-value k-point, away from Γ, VASP relaxed 44 defect structures with PBEsol, and then, with r²SCAN, the best at each charge that the defect held. A relaxation stops, often at its first step in the second functional, once it is predicted to gain under 4 meV more in the first or 8 meV in the second, and that gain is counted. One that runs out of steps may have up to 50 meV left. The size correction (after Kumagai and Oba) uses a static permittivity of 15.8 to 18.6 by axis.", "An electron that might trap itself beside it wasn't sought. This V has no valence electron left to give once the defect's charge is 0, so at +2 the further holes are on the host's atoms. Only the nearest neighbours are listed, so longer bonds may be left out.", "The remaining notes are on the crystal's structure and ground state.", "Sm is calculated as trivalent, with its 4f electrons held in the core, so their moment and levels are left out. Its PAW file is pslibrary's, regenerated with an added f projector that was set by agreement with VASP.", "Sm's empty 4f level may really lie below the conduction band, and narrow the gap.", "The gap in r²SCAN is usually too narrow, unless a real 4f level lies inside it.", "The ground state's values with spin–orbit coupling are our DFT code's without it, plus the changes that VASP finds in r²SCAN, since our DFT code can't add it with our PAW files that hold 4f electrons in the core."], "caution": "Some of these results are doubtful; see the notes after them.", "structure": {"cell": {"a": 5.859, "b": 5.948, "c": 10.159, "beta": 124.89}, "sites": [["Sr", "4e", 0.2602, 0.0388, 0.7503], ["Sm", "2a", 0, 0, 0], ["Sb", "2d", 0.5, 0, 0.5], ["O", "4e", 0.1845, 0.0268, 0.2691], ["O", "4e", 0.2714, 0.6933, 0.0429], ["O", "4e", 0.3582, 0.2276, 0.0473]], "relaxed_in": "r²SCAN", "starting_structure": "a calculated one from the Materials Project"}, "values": {"host_band_gap_eV": 5.63, "stable_charges": null, "transition_levels": [{"charges": "+2/0", "above_valence_band_eV": 1.23, "below_conduction_band_eV": 4.4}, {"charges": "0/-1", "above_valence_band_eV": 2.65, "below_conduction_band_eV": 2.98}, {"charges": "-1/-2", "above_valence_band_eV": 3.76, "below_conduction_band_eV": 1.87}, {"charges": "-2/-4", "above_valence_band_eV": null, "below_conduction_band_eV": null}]}, "ground_state": {"method": "r²SCAN", "program": "our DFT code", "energy_above_hull_meV_per_atom": 0, "magnetic_order_without_4f_moments": "none"}, "notes_on_the_results": {"notes": ["VASP then ran HSE06 on eight of the defect's structures and on the perfect cell, with the atoms held. Those are the states that were stable in r²SCAN or might become so, with any other spin that lay lowest in PBEsol but that neither of the two could hold, and the hybrid hasn't tested any other charge. The valence-band top is the perfect cell's highest level, moved by r²SCAN's step from its k-point to the true top, and the gap of 5.6 eV is HSE06's by our DFT code. These values leave out spin–orbit coupling, which hardly changes the ground state's gap. The 4f electrons of Sm are held in the core, so any band edge, level or trapping that they would bring is left out.", "The study in r²SCAN has these doubts. At a charge of −4, but for the move of the conduction-band bottom to HSE06's, electrons are bound hardly more deeply than in the perfect crystal, if at all, and may lie on the host. So that charge isn't counted. Whether a charge more negative than −2 is stable isn't known, since that turns on an energy that this method can't give. The hybrid ran only on its structures, so a level beside a charge of −4 isn't settled here either.", "As the Fermi level rises through the gap, the defect's charge seems to go from +2 to 0, then −1, then −2, then −4. (+2/0) lies 1.23 eV above the valence-band top and 4.40 eV below the conduction-band bottom. It takes more than one electron at once (negative U), and there the charge +1 lies 0.23 eV higher. (0/−1) lies 2.65 eV above the valence-band top and 2.98 eV below the conduction-band bottom. (−1/−2) lies 3.76 eV above the valence-band top and 1.87 eV below the conduction-band bottom. (−2/−4) isn't settled, and came out 5.40 eV above the valence-band top and 0.23 eV below the conduction-band bottom. It takes more than one electron at once (negative U), and there the charge −3 lies 0.26 eV higher.", "Counting from the valence-band top, the study from r²SCAN's energies, in the same gap, has (+2/0) at 1.10 eV; (0/−1) at 3.30 eV; (−1/−2) at 4.21 eV; (−2/−4) at 5.45 eV. Not all of that study's levels are settled.", "At a charge of 0, it has 6 O at 1.89 to 1.92 Å, where Sb had 6 O at 2.00 Å. At a charge of −1, with one unpaired electron and 94% of the atoms' spin on one V, it has 6 O at 1.93 to 2.01 Å, where Sb had 6 O at 2.00 Å. At a charge of −2, with two unpaired electrons and 98% of the atoms' spin on one V, it has 6 O at 2.04 Å, where Sb had 6 O at 2.00 Å. At a charge of +2, it has 6 O at 1.75 to 2.11 Å, where Sb had 6 O at 2.00 Å, and lies 0.3 Å off the site, and one O atom has moved 0.8 Å off its site, and two O have formed a bond of 1.50 Å. At a charge of −4, with two unpaired electrons and 97% of the atoms' spin on one V, it has 6 O at 2.04 Å, where Sb had 6 O at 2.00 Å.", "At a charge of +3, HSE06 leaves a force of 1.8 eV/Å, net of any in the perfect cell, on an atom of a localised state that misses being stable by 0.34 eV, so that state might gain up to some tenths of an eV by relaxing.", "At a charge of −4 at least one starting structure didn't settle, or rearranged the whole cell, and is left out. Where V has a partly filled d or f shell, its levels are less sure, since its structures and spins come from semilocal functionals, and a hybrid too can misplace such a shell. That near the conduction-band bottom, and at so high a charge, (−2/−4) may not lie in the gap at all, given the error of the correction for the cell's size.", "In the study in r²SCAN, but for the move of the valence-band top to HSE06's, the last hole at a charge of +2 is bound hardly more deeply, if at all, than one that traps itself in the perfect crystal, which gains 0.67 eV with its self-interaction avoided. So it may belong or pass to the host, and that charge may not be stable. HSE06 often makes so wide a gap too narrow, by a few tenths of an eV or, in the widest, by over 2 eV, so levels may lie further from one edge or both than is given, and one just inside the true gap may be missed.", "The remaining notes are on the crystal's structure and ground state.", "Learned potentials relaxed some other structures of this formula and put them higher, and DFT didn't calculate them, so one may still be lower."]}, "run_times": {"this_property": ["Our DFT code, r²SCAN single point (20 atoms, 36 k-points): 9 s on 4 vCPUs (Intel Xeon).", "Our DFT code, HSE06 single point with band energies (20 atoms, 24 k-points, bands at 3 k-points): 2.2 min on 16 vCPUs (Intel Xeon).", "Our DFT code, r²SCAN single point with band energies (20 atoms, 64 k-points, bands at 4 k-points): 31 s on 4 vCPUs (Intel Xeon).", "Our DFT code, r²SCAN DFPT Γ-point phonons, permittivity and Born charges with their ground state (20 atoms, 36 k-points, 144-point k-mesh for the field's response in a reduced basis): 7.5 min on 16 vCPUs (AMD EPYC).", "pydefect, finite-size charge corrections, 55 runs: 1 to 3 s each on 4 vCPUs, summing to 2.1 min.", "Its runs, timed or not, include those on the perfect crystal, and the semilocal search for the defect's structures."]}}